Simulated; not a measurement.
{"formula": "C19H16ClRh", "space_group": "C2", "property": "effective masses", "method": {"name": "r²SCAN+rVV10 without spin–orbit coupling or phonons, as the bare bands' conductivity masses, averaged over each edge's carriers at 300 K", "program": "The DFT code and BoltzTraP2 26.3.1"}, "notes": ["A carrier's mass is the harmonic mean over directions.", "The distance to the next band is the least at one k-point, among the states within 0.1 eV of the edge.", "A density-of-states mass gives the effective density of states at 300 K, and can lie under the conductivity mass where a band isn't parabolic.", "Values are capped at 50 mₑ. A heavier mass is only rough, and the interpolation's noise can make it far too light.", "Coordinates of k are in the reciprocal axes of the conventional cell.", "The remaining notes are on the crystal's structure and ground state.", "In a crystal of molecules, the gap in r²SCAN+rVV10 was typically 35 to 45% narrower than by G₀W₀ in our tests."], "structure": {"cell": {"a": 16.885, "b": 7.909, "c": 11.522, "beta": 105.76}, "sites": [["Rh", "4c", 0.0865, 0.0006, 0.0691], ["C", "4c", 0.0274, 0.4765, 0.7748], ["C", "4c", 0.0331, 0.3896, 0.6726], ["C", "4c", 0.069, 0.4186, 0.8889], ["C", "4c", 0.0818, 0.2451, 0.6848], ["C", "4c", 0.1077, 0.7967, 0.4844], ["C", "4c", 0.1145, 0.9241, 0.4048], ["C", "4c", 0.1164, 0.2705, 0.903], ["C", "4c", 0.1215, 0.1809, 0.2074], ["C", "4c", 0.1228, 0.1864, 0.7987], ["C", "4c", 0.1496, 0.6444, 0.4864], ["C", "4c", 0.1555, 0.2018, 0.0228], ["C", "4c", 0.164, 0.9022, 0.3258], ["C", "4c", 0.1679, 0.2991, 0.1429], ["C", "4c", 0.1707, 0.0344, 0.2401], ["C", "4c", 0.1985, 0.6208, 0.4081], ["C", "4c", 0.2041, 0.0529, 0.0539], ["C", "4c", 0.2058, 0.7486, 0.329], ["C", "4c", 0.2459, 0.0635, 0.1899], ["C", "4c", 0.2419, 0.7554, 0.793], ["H", "4c", 0.0103, 0.5891, 0.2345], ["H", "4c", -0.001, 0.4351, 0.5846], ["H", "4c", 0.0635, 0.4884, 0.9672], ["H", "4c", 0.0706, 0.8163, 0.5468], ["H", "4c", 0.0719, 0.2214, 0.2438], ["H", "4c", 0.0815, 0.0421, 0.4032], ["H", "4c", 0.0881, 0.1778, 0.6056], ["H", "4c", 0.1449, 0.5456, 0.5495], ["H", "4c", 0.1497, 0.4315, 0.137], ["H", "4c", 0.1592, 0.0721, 0.8073], ["H", "4c", 0.1976, 0.8032, 0.8389], ["H", "4c", 0.2011, 0.4822, 0.7756], ["H", "4c", 0.2314, 0.5027, 0.4097], ["H", "4c", 0.226, 0.9722, 0.9933], ["H", "4c", 0.2241, 0.793, 0.6982], ["H", "4c", 0.2435, 0.7294, 0.2676], ["Cl", "4c", 0.0277, 0.8731, 0.8774]], "relaxed_in": "r²SCAN+rVV10", "starting_structure": "a measured one from the Crystallography Open Database"}, "values": {"electron_mass_mₑ": 14, "electron_masses_by_direction_mₑ": {"at 17° from the normal to the ab plane": 6.7, "along b": 34, "at 17° from a": 35}, "electron_density_of_states_mass_mₑ": 12, "effective_density_of_conduction_states_at_300_K_per_cm3": 1e+21, "conduction_bottom_at": "zone-boundary point k = (1, 0, −0.5)", "distance_to_the_next_conduction_band_eV": 0.28, "hole_mass_mₑ": "over 50", "hole_masses_by_direction_mₑ": {"along a": "over 50", "along b": "over 50", "normal to the ab plane": "over 50"}, "hole_density_of_states_mass_mₑ": 18, "effective_density_of_valence_states_at_300_K_per_cm3": 1.9e+21, "valence_top_at": "zone-boundary point k = (1, 0, 0)", "distance_to_the_next_valence_band_eV": 0.47}, "ground_state": {"method": "r²SCAN+rVV10", "program": "dft", "energy_above_hull_meV_per_atom": 174, "magnetic_order": "none"}, "notes_on_the_results": {"notes": ["The valence band comes within 0.02 eV of its top at the zone-boundary point k = (1, 0, −0.5) too.", "Holes, whose edge lies at the zone-boundary point k = (1, 0, 0): 160 mₑ along a, 720 along b and 1800 normal to the ab plane, with a harmonic mean of 360. Their band comes within 0.02 eV of that edge at the zone-boundary point k = (1, 0, −0.5), where the gap counts as direct. Their density-of-states mass, with all bands and valleys, is 17.7 mₑ. At the edge's own wavevector, the next band lies 0.47 eV lower. Among the states within 0.1 eV of the edge, that vertical distance is no smaller."], "on_the_method": {"known_error": "We have no test on crystals of molecules or on bands as narrow as its electrons' and holes', whose masses depend strongly on the functional, and whose real carriers often hop as small polarons."}}, "run_times": {"this_property": ["r²SCAN+rVV10 single point with band energies, 5 runs (74 atoms, 15 k-points): from 8 s (bands at 1 k-point) to 2.8 min (bands at 320 k-points) on 16 vCPUs (AMD EPYC), summing to 7.1 min.", "BoltzTraP2, band interpolation and Boltzmann transport (74 atoms, 4 bands, 134 irreducible k-points): 2 s on 4 vCPUs (Intel Xeon).", "Together these used 1.9 vCPU-hours."]}}